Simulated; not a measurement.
{"formula": "Cs8HI4Br3", "space_group": "R-3m", "property": "orbital make-up of the electronic states", "method": {"name": "r²SCAN+rVV10, with Löwdin's projections of the states", "program": "our DFT code", "known_error": "In our tests on 61 crystals, our DFT code and VASP agreed within 0.05 eV on a centre and 1 point on a share nine times in ten, but another choice of orbitals often changes a share by 10 to 60% of itself, and typically moves a centre by 0.1 eV, or by 0.3 for an early metal's d and 0.7 for a metal's p."}, "notes": ["Our DFT code projects the states on free atoms' orbitals, made orthogonal by Löwdin's method, and our own script averages over energy, so counts and shares are approximate.", "A shell's centre is the mean energy of the middle 80% of its filled states, over all its element's atoms, and its marks are the means around their 10% and 90% points. Its count includes its share of the bonds, so a formally empty shell has one too.", "Energies are from the valence-band top, and states are counted down to −12 eV, or −17 for Cs 5p, I 5p and Br 4p. A shell may have gaps between its marks, so its centre is a mean and needn't be a level. Weight in a distant band can pull a mark far out, and the centre too.", "The shares of the highest filled and the lowest empty state are means over any states that are degenerate with them. Those within 0.3 eV can differ, since a flatter band nearby can outweigh that state.", "The empty d shell of Cs isn't projected on, so the other atoms' shares take in part of that weight.", "These states are calculated without spin–orbit coupling, which would split Br 4p, Cs 5p and I 5p.", "The remaining notes are on the crystal's structure and ground state.", "The gap in r²SCAN+rVV10 is typically 20 to 30% too narrow, by our tests."], "caution": "Some of these results are doubtful; see the notes after them.", "structure": {"cell": {"a": 10.413, "c": 25.588}, "sites": [["Cs", "6c", 0, 0, 0.2562], ["Cs", "18h", 0.1609, 0.8391, 0.0745], ["H", "3a", 0, 0, 0], ["I", "3b", 0, 0, 0.5], ["I", "9d", 0.5, 0, 0.5], ["Br", "9e", 0.5, 0, 0]], "relaxed_in": "r²SCAN+rVV10", "starting_structure": "a calculated one from the Alexandria database"}, "values": {"filled_shells": {"Cs 5p": {"electrons_per_atom": 6.0, "centre_eV": -8.15, "lower_mark_eV": -8.3, "upper_mark_eV": -8.0}, "H 1s": {"electrons_per_atom": 1.6, "centre_eV": -0.04, "lower_mark_eV": -0.1, "upper_mark_eV": 0.0}, "I 5p": {"electrons_per_atom": 5.8, "centre_eV": -1.61, "lower_mark_eV": -1.9, "upper_mark_eV": -1.4}, "Br 4p": {"electrons_per_atom": 5.8, "centre_eV": -2.24, "lower_mark_eV": -2.4, "upper_mark_eV": -2.0}}, "shares_within_0.3_eV_of_the_valence_band_top_percent": {"H 1s": 79, "I 5p": 3, "the rest": 18}, "shares_within_0.3_eV_of_the_conduction_band_bottom_percent": {"H 1s": 2, "I 5p": 1, "the rest": 97}, "shares_of_the_highest_filled_state_percent": {"H 1s": 79, "I 5p": 5, "the rest": 16}, "shares_of_the_lowest_empty_state_percent": {"H 1s": 8, "the rest": 92}}, "ground_state": {"method": "r²SCAN+rVV10", "program": "our DFT code", "energy_above_hull_meV_per_atom": 55, "magnetic_order": "none"}, "notes_on_the_results": {"notes": ["The highest energy at which Cs 5p holds most of the states is −7.96 eV, and the next band begins 5.40 eV above that.", "The rest of the states lies in shells that aren't named, such as most elements' outer s, or in no orbital, as between the atoms. At the conduction-band bottom it is so large that the named shells are a poor description. Most metals' empty p shells aren't projected on, so their neighbours' counts and shares take in part of that weight."]}, "run_times": {"this_property": ["Our DFT code, r²SCAN+rVV10 single point with density of states (16 atoms, 3×3×3 k-mesh, 7×7×7 k-mesh for the density of states): 64 s on 16 vCPUs (Intel Xeon)."]}}